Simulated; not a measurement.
{"series": "Ni(tmeda)Cl2* + Al(CH3)2Cl* → Ni(tmeda)Cl* + Al(CH3)2Cl2* (tmeda is tetramethylethylenediamine, C6H16N2), on the clean faces of conductors", "what_changes": "the face", "about": "These values are gathered from the members' own records, and the series may have further members that aren't given here. A pair of members is compared in the methods that have both. The methods disagree on it if two put it in opposite orders, each by more than any stated margin, and it's otherwise too close to tell if one is within that margin. Signs are counted likewise. A percentage is null where the mean size is within the margin. Agreement between methods doesn't show that they're right.", "quantities": [{"quantity": "the reaction's energy, in eV", "methods_and_checks": ["Plane-wave PAW DFT. rev-vdW-DF2 made the structures and vibrations, from starts that learned potentials proposed, and r²SCAN+rVV10, optB88-vdW and RPBE are single points on those structures. optB88-vdW is close kin to rev-vdW-DF2, so their agreement shows little, and RPBE has no dispersion, so it binds large fragments too weakly. A star marks what is adsorbed. Each fragment is alone in its cell on a clean face, where a film that grows is crowded and rough. Energies are electronic, with no zero-point energy unless they say so. Against 9 binding energies of H, O and small molecules on Ru, Rh and Ir, derived from measurements, the mean absolute error was 0.33 eV (29% of the mean size) in rev-vdW-DF2, 0.49 (43%) in r²SCAN+rVV10, 0.33 (29%) in optB88-vdW and 0.29 (25%) in RPBE. In rev-vdW-DF2, all of them were too strong. RPBE's error is mostly that of NH₃ and two alkanes, which it binds too weakly or not at all. In rev-vdW-DF2, 7 differences between them of over 0.2 eV (0.61 on average) were 25% off, and 100% had the right sign. So rev-vdW-DF2 missed our pass mark (0.2 eV and 25%, with differences under 50% off and 85% right in sign). Trends between faces are barely tested. No measured case had a halogen, a precursor or a large ligand, or was on Mo or a compound. In all 26 whole reactions that were checked against tabulated enthalpies (of metal halides, carbonyls and RuO₄), all four methods put the way from the gaseous precursor to the film too far uphill, by a mean 1.6 to 1.9 eV a molecule (47% to 57% of the mean size). Their spread doesn't show this error, and how it's shared among the steps is unknown."], "members": [{"member": "NiAl(100)", "rev-vdW-DF2": 0.2, "r²SCAN+rVV10": 0.27, "optB88-vdW": 0.15, "RPBE": -0.11}, {"member": "NiAl(110)", "note": "Ni(tmeda)Cl2* is taken as it lands from the gas, with no full bond from its Ni to the slab. A form with one may be much lower, and may be the one in which it lands on another face.", "rev-vdW-DF2": -0.91, "r²SCAN+rVV10": -0.49, "optB88-vdW": -0.93, "RPBE": -0.81}, {"member": "Ni₂Al₃(10-11)", "rev-vdW-DF2": -0.29, "r²SCAN+rVV10": -0.3, "optB88-vdW": -0.33, "RPBE": -0.58}], "agreement": {"margin": 0.05, "all methods but RPBE": {"on_each_member's_sign": {"agree": 3, "disagree": 0}, "on_each_pair's_order": {"agree": 3, "disagree": 0}}, "all methods": {"on_each_member's_sign": {"agree": 2, "disagree": 1}, "on_each_pair's_order": {"agree": 3, "disagree": 0}}, "r²SCAN+rVV10 against rev-vdW-DF2": {"on_each_member's_sign": {"agree": 3, "disagree": 0}, "on_each_pair's_order": {"agree": 3, "disagree": 0}, "mean_difference": 0.16, "mean_absolute_difference_as_percent_of_the_mean_size": 35.7, "mean_absolute_difference_in_changes_between_members_as_percent_of_their_mean_size": 38.7}, "optB88-vdW against rev-vdW-DF2": {"on_each_member's_sign": {"agree": 3, "disagree": 0}, "on_each_pair's_order": {"agree": 3, "disagree": 0}, "mean_difference": -0.0367, "mean_absolute_difference_as_percent_of_the_mean_size": 7.9, "mean_absolute_difference_in_changes_between_members_as_percent_of_their_mean_size": 2.7}, "RPBE against rev-vdW-DF2": {"on_each_member's_sign": {"agree": 2, "disagree": 1}, "on_each_pair's_order": {"agree": 3, "disagree": 0}, "mean_difference": -0.167, "mean_absolute_difference_as_percent_of_the_mean_size": 50.0, "mean_absolute_difference_in_changes_between_members_as_percent_of_their_mean_size": 36.9}}}, {"quantity": "the barrier, as the rise from the reactants to the highest of them, the top and the products, in eV", "methods_and_checks": ["Plane-wave PAW DFT. rev-vdW-DF2 made the structures and vibrations, from starts that learned potentials proposed, and r²SCAN+rVV10, optB88-vdW and RPBE are single points on those structures. optB88-vdW is close kin to rev-vdW-DF2, so their agreement shows little, and RPBE has no dispersion, so it binds large fragments too weakly. A star marks what is adsorbed. Each fragment is alone in its cell on a clean face, where a film that grows is crowded and rough. Energies are electronic, with no zero-point energy unless they say so. Against 15 barriers of small molecules on Ru, Rh, Ir and NiAl, derived from measurements (three are those of functionals that match molecular beams, one of them RPBE), the mean absolute error was 0.41 eV (46% of the mean size) in rev-vdW-DF2, 0.50 (55%) in r²SCAN+rVV10, 0.35 (39%) in optB88-vdW and 0.16 (18%) in RPBE. On average rev-vdW-DF2 put the 7 from the gas 0.56 eV (77%) too low, the 5 splittings on the surface 0.29 eV (31%) too low and the 3 recombinations 0.28 eV (22%) too high. In rev-vdW-DF2, 29 differences between them of over 0.2 eV (0.87 on average) were 58% off, and 86% had the right sign. So rev-vdW-DF2 missed our pass mark (0.2 eV and 25%, with differences under 50% off and 85% right in sign). RPBE met it. Trends between faces are barely tested. No measured case had a halogen, a precursor or a large ligand, or was on Mo or a silicide. In all 26 whole reactions that were checked against tabulated enthalpies (of metal halides, carbonyls and RuO₄), all four methods put the way from the gaseous precursor to the film too far uphill, by a mean 1.6 to 1.9 eV a molecule (47% to 57% of the mean size). Their spread doesn't show this error, and how it's shared among the steps is unknown."], "members": [{"member": "NiAl(100)", "note": "On the lowest proposed path DFT couldn't converge this step's saddle, so the barrier is only an estimate, which may be too high or too low. ", "r²SCAN+rVV10": 0.72, "optB88-vdW": 0.79, "RPBE": 1.05}, {"member": "NiAl(110)", "note": "On the lowest proposed path DFT couldn't converge this step's saddle, so the barrier is only an estimate, which may be too high or too low. Further bonds part past its top. Ni(tmeda)Cl2* is taken as it lands from the gas, with no full bond from its Ni to the slab. A form with one may be much lower, and may be the one in which it lands on another face. ", "r²SCAN+rVV10": 0.47, "optB88-vdW": 0.57, "RPBE": 0.85}, {"member": "Ni₂Al₃(10-11)", "note": "On the lowest proposed path DFT couldn't converge this step's saddle, so the barrier is only an estimate, which may be too high or too low. Further bonds part past its top.", "rev-vdW-DF2": 0.38, "r²SCAN+rVV10": 0.4, "optB88-vdW": 0.36, "RPBE": 0.62}]}]}